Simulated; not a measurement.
{"formula": "Na2CeBiS4", "space_group": "P2/m", "property": "orbital make-up of the electronic states", "method": {"name": "r²SCAN, with Löwdin's projections of the states", "program": "our DFT code", "known_error": "In our tests on 61 crystals, our DFT code and VASP agreed within 0.05 eV on a centre and 1 point on a share nine times in ten, but another choice of orbitals often changes a share by 10 to 60% of itself, and typically moves a centre by 0.1 eV, or by 0.3 for an early metal's d and 0.7 for a metal's p."}, "notes": ["Our DFT code projects the states on free atoms' orbitals, made orthogonal by Löwdin's method, and our own script averages over energy, so counts and shares are approximate.", "A shell's centre is the mean energy of the middle 80% of its filled states, over all its element's atoms, and its marks are the means around their 10% and 90% points. Its count includes its share of the bonds, so a formally empty shell has one too.", "Energies are from the valence-band top, and states are counted down to −12 eV, or −17 for Ce 5d, Bi 6s, Bi 6p and S 3p. A shell may have gaps between its marks, so its centre is a mean and needn't be a level. Weight in a distant band can pull a mark far out, and the centre too.", "The shares of the highest filled and the lowest empty state are means over any states that are degenerate with them. Those within 0.3 eV can differ, since a flatter band nearby can outweigh that state.", "The rest of the states lies in shells that aren't named, such as most elements' outer s, or in no orbital, as between the atoms. Most metals' empty p shells aren't projected on, so their neighbours' counts and shares take in part of that weight.", "The d shell of Ce is wide enough to take in part of the neighbours' states, so its weight in the filled states can be too high.", "These states are calculated without spin–orbit coupling, which would split Bi 6p and Ce 4f, and could mix or swap the make-up of the band edges.", "The remaining notes are on the crystal's structure and ground state.", "r²SCAN leaves the 4f electron of trivalent Ce at the Fermi level, which can make an insulator a metal. A partly filled 4f shell has several states in r²SCAN, and a calculation can end in one that is up to 0.1 eV per atom above the lowest.", "The ground state's two gaps alone don't show whether spin–orbit coupling has inverted the bands.", "Beside the open 4f shell of trivalent Ce, Eu or Yb, the gap in r²SCAN usually opens at the 4f levels, and was 4 to 8 times too narrow in our tests on five oxides.", "With spin–orbit coupling a gap in r²SCAN is usually too narrow, unless the bands are inverted, so it needn't be nearer the real one than the gap without.", "r²SCAN can choose the wrong magnetic order, or give one to a crystal that really has none."], "caution": "The crystal's structure or ground state is in some doubt; see the notes after the results.", "values": {"filled_shells": {"Ce 5d": {"electrons_per_atom": 1.7, "centre_eV": null, "lower_mark_eV": null, "upper_mark_eV": -2.6}, "Ce 4f": {"electrons_per_atom": 1.2, "centre_eV": -0.34, "lower_mark_eV": -2.6, "upper_mark_eV": 0.0}, "Bi 6s": {"electrons_per_atom": 2.0, "centre_eV": -11.16, "lower_mark_eV": -14.4, "upper_mark_eV": -3.9}, "Bi 6p": {"electrons_per_atom": 2.1, "centre_eV": null, "lower_mark_eV": null, "upper_mark_eV": -3.9}, "S 3p": {"electrons_per_atom": 4.8, "centre_eV": -3.25, "lower_mark_eV": -4.9, "upper_mark_eV": -2.3}}, "shares_within_0.3_eV_of_the_valence_band_top_percent": {"Ce 4f": 99}, "shares_within_0.3_eV_of_the_conduction_band_bottom_percent": {"Ce 4f": 49, "Bi 6p": 29, "S 3p": 9, "Ce 5d": 2, "the rest": 12}, "shares_of_the_highest_filled_state_percent": {"Ce 4f": 100}, "shares_of_the_lowest_empty_state_percent": {"Bi 6p": 56, "S 3p": 10, "Ce 4f": 7, "the rest": 27}, "other_spins_edge_below_the_valence_band_top_eV": 1.6, "other_spins_edge_above_the_conduction_band_bottom_eV": 0.02, "top_and_bottom_have_opposite_spins": true}, "structure": {"cell": {"a": 7.115, "b": 4.111, "c": 7.081, "beta": 109.54}, "sites": [["Na", "1a", 0, 0, 0], ["Na", "1e", 0.5, 0.5, 0], ["Ce", "1f", 0, 0.5, 0.5], ["Bi", "1g", 0.5, 0, 0.5], ["S", "2m", 0.2477, 0, 0.7363], ["S", "2n", 0.2561, 0.5, 0.2624]], "relaxed_in": "r²SCAN", "starting_structure": "a calculated one from the Alexandria database"}, "ground_state": {"method": "r²SCAN", "program": "our DFT code", "energy_above_hull_meV_per_atom": 0, "magnetic_order": "ferromagnetic", "kind_of_order_is_decided_in_this_method": false}, "notes_on_the_results": {"notes": ["Part of Ce 5d lies far down, among the s bands, which pull its lower mark down to −13.2 eV, and can pull its centre too, which comes out at −4.78 eV, so neither is given as a value.", "Part of Bi 6p lies far down, among the s bands, which pull its lower mark down to −12.6 eV, and can pull its centre too, which comes out at −5.48 eV, so neither is given as a value.", "The remaining notes are on the crystal's structure and ground state.", "The magnetic order is undecided, since the lowest states are too close to rank with confidence."]}, "run_times": {"this_property": ["Our DFT code, r²SCAN single point with density of states (8 atoms, 175 k-points, 1,134-point k-mesh for the density of states, spin-polarised): 50 s on 16 vCPUs (Intel Xeon)."]}}